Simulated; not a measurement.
{"formula": "MgV2O6", "space_group": "P2_1", "property": "band gap under pressure", "method": {"name": "r²SCAN, from cells of slightly less and more volume with the shape and atoms relaxed, at 0 K", "program": "dft", "known_error": "In our tests of r²SCAN on nine mostly stiff crystals without moments, the gap's dE/d ln V was on average 1.0 eV from the measured one and its dE/dP 7 meV per GPa, though a soft crystal's error per GPa can be many times that."}, "notes": ["The remaining notes are on the crystal's structure and ground state.", "The gap in r²SCAN is typically 20 to 30% too narrow, by our tests."], "caution": "Some of these results are doubtful; see the notes after them.", "values": {"gap_slope_with_pressure_meV_per_GPa": null, "gap_slope_with_log_volume_eV": null, "least_direct_gap_slope_with_log_volume_eV": null, "hydrostatic_bulk_modulus_GPa": null}, "structure": {"cell": {"a": 5.174, "b": 4.74, "c": 8.212, "beta": 90.34}, "sites": [["Mg", "2a", 0.2333, 0, 0.2476], ["V", "2a", 0.2543, 0.6268, 0.9421], ["V", "2a", 0.2533, 0.5371, 0.4819], ["O", "2a", -0.003, 0.356, 0.5707], ["O", "2a", 0.0032, 0.3756, 0.939], ["O", "2a", 0.245, 0.7455, 0.7589], ["O", "2a", 0.2532, 0.4152, 0.2949], ["O", "2a", 0.4742, 0.8943, 0.0649], ["O", "2a", 0.4791, 0.8715, 0.4296]], "relaxed_in": "r²SCAN", "starting_structure": "a calculated one from the Materials Project"}, "ground_state": {"method": "r²SCAN", "program": "dft", "energy_above_hull_meV_per_atom": 111, "band_gap_eV": 1.71, "magnetic_order": "none"}, "notes_on_the_results": {"notes": ["Under pressure the structure rearranges, with atoms moving by up to 0.13 Å, so the numbers that follow may be far off, and don't count as results. With 2% less and more volume (steps of 0.02 in ln V), and the shape and atoms relaxed, the pressure changes by +0.97 and −1.49 GPa, which is a bulk modulus of 61.7 GPa. Each 1% of volume changes a by 0.11%, b by −0.04% and c by 0.92%, and the angles too. The r²SCAN gap changes by +211 meV when squeezed and by −41 meV when stretched. Those make no single slope. The squeezed side alone gives a dE/d ln V of −10.54 eV and the stretched side −2.07, and neither counts as a result. The least direct gap changes by +216 meV when squeezed and by −43 meV when stretched. Those make no single slope. The squeezed side alone gives a dE/d ln V of −10.79 eV and the stretched side −2.14, and neither counts as a result.", "Its elastic constants didn't settle whether the structure is mechanically stable, and these results are for it with its symmetry kept.", "The remaining notes are on the crystal's structure and ground state.", "The crystal lies 111 meV per atom above another structure of this formula, one built by analogy with a form of NiV₂O₆, in space group C2/c.", "Another structure of this formula, a measured one (COD 1522587) in space group C2/m, lies 98 meV per atom below the crystal."]}, "run_times": {"this_property": ["r²SCAN relaxation in a fixed cell, 9 runs (18 atoms, 196 k-points): from 22 s to 1.7 min (both of those: 7 steps) on 16 vCPUs, summing to 11 min.", "r²SCAN single point with band energies, 3 runs (18 atoms, 48 k-points, bands at 66 k-points): 6 to 14 s each on 16 vCPUs, summing to 34 s.", "Together these used 3.0 vCPU-hours."]}}